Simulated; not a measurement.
{"formula": "Mg3N2", "space_group": "C2/m", "property": "band gap under pressure", "method": {"name": "r²SCAN, from cells of slightly less and more volume with the shape and atoms relaxed, at 0 K", "program": "dft", "known_error": "In our tests of r²SCAN on nine mostly stiff crystals without moments, the gap's dE/d ln V was on average 1.0 eV from the measured one and its dE/dP 7 meV per GPa, though a soft crystal's error per GPa can be many times that."}, "notes": ["The remaining notes are on the crystal's structure and ground state.", "The gap in r²SCAN is typically 20 to 30% too narrow, by our tests."], "caution": "The crystal's structure or ground state is in some doubt; see the notes after the results.", "values": {"gap_slope_with_pressure_meV_per_GPa": 50.6, "gap_slope_with_log_volume_eV": -6.1, "least_direct_gap_slope_with_log_volume_eV": -6.05, "hydrostatic_bulk_modulus_GPa": 121}, "structure": {"cell": {"a": 13.246, "b": 3.284, "c": 8.076, "beta": 100.74}, "sites": [["Mg", "2a", 0, 0, 0], ["Mg", "4i", 0.0353, 0, 0.6647], ["Mg", "4i", 0.2901, 0, 0.3782], ["Mg", "4i", 0.3277, 0, 0.0306], ["Mg", "4i", 0.3771, 0, 0.7188], ["N", "4i", 0.1358, 0, 0.4873], ["N", "4i", 0.1896, 0, 0.1371], ["N", "4i", 0.4677, 0, 0.182]], "relaxed_in": "r²SCAN", "starting_structure": "a calculated one from the Alexandria database"}, "ground_state": {"method": "r²SCAN", "program": "dft", "energy_above_hull_meV_per_atom": 92, "band_gap_eV": 2.14, "magnetic_order": "none"}, "notes_on_the_results": {"notes": ["With 2% less and more volume (steps of 0.02 in ln V), and the shape and atoms relaxed, the pressure changes by +2.51 and −2.31 GPa, which is a bulk modulus of 121 GPa. Each 1% of volume changes a by 0.42%, b by 0.30% and c by 0.29%, and the angles too.", "The r²SCAN gap changes by +123 meV when squeezed and by −121 meV when stretched, so dE/d ln V is −6.10 eV and dE/dP is 50.6 meV per GPa.", "The least direct gap changes by +122 meV when squeezed and by −120 meV when stretched, so its dE/d ln V is −6.05 eV and its dE/dP is 50.2 meV per GPa.", "The remaining notes are on the crystal's structure and ground state.", "The crystal lies 92 meV per atom above another structure of this formula, one from the Materials Project in space group Ia-3."]}, "run_times": {"this_property": ["r²SCAN relaxation in a fixed cell, 7 runs (15 atoms, 240 k-points): from 12 s (1 step) to 23 s (5 steps) on 16 vCPUs, summing to 1.9 min.", "r²SCAN single point with band energies, 3 runs (15 atoms, 60 k-points, bands at 64 k-points): 12 s each on 4 vCPUs (Intel Xeon), summing to 36 s.", "Together these used 32 vCPU-minutes."]}}